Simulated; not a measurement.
{"formula": "SrCuZn2", "space_group": "R3m", "property": "Bader charges", "method": {"name": "r²SCAN, with Bader's analysis of the density", "program": "our DFT code", "known_error": "In our tests on over 100 crystals, our DFT code's and VASP's mean charges of an element differed by 0.01 e in the median, and by about 0.3 e at most, in perchlorates, where our DFT code's match a calculation with all the electrons."}, "notes": ["Sites are numbered by element in the order of the structure's list, and are given only where an element's atoms differ by 0.05 e or more.", "A Bader charge is not an oxidation state: in a salt it's usually smaller, and in an alloy it also counts how the atoms share the space.", "Our own script averages the atoms' charges, and gives any maximum of the density on a bond between two like atoms of a non-metal or metalloid to those atoms.", "Electrons between the atoms, as in an electride, count as an atom's unless the density has a maximum there."], "values": {"mean_charges_e": {"Sr": 1.34, "Cu": -0.61, "Zn": -0.36}, "charges_of_unlike_sites_e": {"Zn1": -0.3, "Zn2": -0.43}, "mean_basin_volumes_Å3": {"Sr": 22.3, "Cu": 20.8, "Zn": 21.7}}, "structure": {"cell": {"a": 4.295, "c": 16.25}, "sites": [["Sr", "3a", 0, 0, 0], ["Cu", "3a", 0, 0, 0.1884], ["Zn", "3a", 0, 0, 0.5096], ["Zn", "3a", 0, 0, 0.8102]], "relaxed_in": "r²SCAN", "starting_structure": "a calculated one from the Alexandria database"}, "ground_state": {"method": "r²SCAN", "program": "our DFT code", "energy_above_hull_meV_per_atom": 0, "magnetic_order": "none"}, "run_times": {"this_property": ["Our DFT code, r²SCAN single point with Bader charges (4 atoms, 2,560 k-points): 35 s on 4 vCPUs (AMD EPYC)."]}}